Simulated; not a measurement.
{"formula": "BaPr2FeS5", "space_group": "I4/mcm", "property": "a calculation that gave no result", "of": {"calculation": "the phonons' Boltzmann equation", "settings": {"functional": "r2SCAN", "temperature": 300, "grain": 100}}, "method": {"name": "the phonons' Boltzmann equation, for the crystal as relaxed in r²SCAN", "program": "our DFT code"}, "notes": ["The remaining notes are on the crystal's structure and ground state.", "Pr is calculated as trivalent, with its 4f electrons held in the core, so their moment and levels are left out. Its PAW file is pslibrary's, regenerated with an added f projector that was set by agreement with VASP.", "r²SCAN can choose the wrong magnetic order, or give one to a crystal that really has none."], "caution": "Some of these results are doubtful; see the notes after them.", "structure": {"cell": {"a": 7.943, "c": 13.522}, "sites": [["Ba", "4a", 0, 0, 0.25], ["Pr", "8h", 0.1618, 0.6618, 0], ["Fe", "4b", 0, 0.5, 0.25], ["S", "4c", 0, 0, 0], ["S", "16l", 0.1484, 0.6484, 0.3633]], "relaxed_in": "r²SCAN", "starting_structure": "a calculated one from the Materials Project"}, "ground_state": {"method": "r²SCAN", "program": "our DFT code", "energy_above_hull_meV_per_atom": 11, "magnetic_order_without_4f_moments": "antiferromagnetic"}, "notes_on_the_results": {"notes": ["The conductivity isn't settled, since the fitted force constants miss the cubic forces by 30.7%, where the limit is 25%. That is a failure of the fit, which in a magnet or a metal can come of the electrons changing their state as the atoms move.", "The remaining notes are on the crystal's structure and ground state.", "Calculated moments can open a gap as narrow as this crystal's in one that is really a metal, as r²SCAN's do in TaSe₂, though a real gap may also be wider."]}, "run_times": {"this_calculation": ["Drawing of randomly displaced supercells: 2 s on 4 vCPUs (AMD EPYC).", "Our DFT code, r²SCAN single point, 38 runs (spin-polarised): from 4.2 min (108 atoms, 12 k-points) to 23 min (180 atoms, 12 k-points) on 16 vCPUs (AMD EPYC), summing to 5.8 h.", "phono3py, harmonic phonons, after a fit of force constants to given forces (18 atoms, 490 q-points): 31 s on 16 vCPUs (AMD EPYC).", "Together these used 93 vCPU-hours."]}}